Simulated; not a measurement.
{"formula": "Zn2InSbO6", "space_group": "R3", "property": "surface energy and band edges", "of": {"face": "(1 1 -2 0)", "terminations": ["O, with 2 O at 0.33 Å beneath it as cut", "2 O, with O at 0.19 Å beneath it as cut"]}, "method": {"name": "r²SCAN on a slab, with HSE06 for the band edges that are marked so", "program": "dft", "known_error": "In our tests on ten faces, ionisation energies were on average 0.4 eV off in HSE06 and 0.8 in r²SCAN, and up to 1.1 and 1.7 too low (MgO), and seven faces' affinities 0.3 and 0.4 eV off on average, and up to 0.9 and 1.2; the surface energy is untested."}, "notes": ["The band edges are the crystal's own, and leave out the face's states in the gap, which either side may hold.", "The slab's two sides differ, so its energy and stress are their means, and any pair of numbers is in the order of the terminations.", "The slab is bare and stoichiometric. A learned potential (PET-OMat) chose its cut and starting positions, from which r²SCAN relaxed it, with its middle held. A reconstruction may have been missed.", "The values leave out spin–orbit coupling.", "The remaining notes are on the crystal's structure and ground state.", "The gap of an oxide of Zn, Cd, In or tetravalent Sn in r²SCAN is often half the real one."], "structure": {"cell": {"a": 5.281, "c": 14.074}, "sites": [["Zn", "3a", 0, 0, 0], ["Zn", "3a", 0, 0, 0.4951], ["In", "3a", 0, 0, 0.218], ["Sb", "3a", 0, 0, 0.7113], ["O", "9b", 0.0022, 0.7089, 0.6197], ["O", "9b", 0.0271, 0.339, 0.7808]], "relaxed_in": "r²SCAN", "starting_structure": "a calculated one, made by putting other elements into a structure from the Materials Project or the Crystallography Open Database and relaxing it with the learned potential PET-OMat", "slab": {"atoms": 60, "thickness_A": 15.8, "surface_cell": {"a": 5.6, "b": 7.69, "gamma": 85.5}}}, "values": {"mean_surface_energy_J_per_m2": 1.45, "ionisation_energy_eV": [7.54, 7.63], "electron_affinity_eV": [5.6, 5.69], "ionisation_energy_hse06_eV": [8.42, 8.5], "electron_affinity_hse06_eV": [5.33, 5.41], "filled_surface_states_above_valence_top_eV": 0.54, "mean_tensile_surface_stress_averaged_over_directions_N_per_m": 2.1, "outer_atoms_move_out_from_slab_middle_A": [{"O": -0.15}, {"O": {"least": -0.1, "greatest": 0.03}}]}, "ground_state": {"method": "r²SCAN", "program": "dft", "energy_above_hull_meV_per_atom": 13, "magnetic_order": "none"}, "notes_on_the_results": {"notes": ["Relaxing forms new Zn–O bonds of 2.00 Å in place of severed ones.", "The cut breaks 9.3 Zn–O (1.98 to 2.34 Å), 4.7 In–O (2.12 to 2.22 Å) and 4.7 Sb–O (1.98 to 2.01 Å) bonds per nm², for the two new faces together."]}, "run_times": {"this_property": ["The learned potential PET-OMat, first guess at the structure, which DFT may not use (10 atoms): 8 s on 4 vCPUs (AMD EPYC).", "The learned potential PET-OMat, screening and relaxations of candidate slabs, 5 runs (at most 128 atoms): from 1.9 min (1 face) to 7.7 min (14 faces) on 16 vCPUs (AMD EPYC), summing to 17 min.", "r²SCAN single point, 26 runs: from 11 s (20 atoms, 72 k-points) to 6.5 min (100 atoms, 60 k-points, cell with vacuum) on 16 vCPUs (AMD EPYC), summing to 42 min.", "r²SCAN single point, 6 runs: from 15 s (10 atoms, 96 k-points) to 31 s (40 atoms, 6 k-points, cell with vacuum) on 4 vCPUs (AMD EPYC), summing to 1.9 min.", "r²SCAN single point, 5 runs: from 9 s (10 atoms, 120 k-points) to 2.5 min (80 atoms, 12 k-points, cell with vacuum) on 4 vCPUs, summing to 5.0 min.", "r²SCAN relaxation in a fixed cell, 5 runs (cell with vacuum): from 28 s (60 atoms, 6 k-points, 5 steps) to 3.3 min (100 atoms, 28 k-points, 4 steps) on 16 vCPUs (AMD EPYC), summing to 9.4 min.", "HSE06 single point with band energies (10 atoms, 98 k-points, bands at 2 k-points): 29 s on 16 vCPUs (AMD EPYC).", "r²SCAN single point with band energies, 2 runs (10 atoms, bands at 1 k-point): 8 s (98 k-points) and 8 s (4×4×4 k-mesh) on 4 vCPUs (AMD EPYC).", "r²SCAN single point with band energies, 2 runs (12 k-points, cell with vacuum): 76 s (60 atoms, bands at 29 k-points) and 3.1 min (120 atoms, bands at 17 k-points) on 16 vCPUs (AMD EPYC).", "HSE06 single point, 3 runs (cell with vacuum): from 50 s (40 atoms, 6 k-points) to 4.8 min (80 atoms, 6 k-points) on 16 vCPUs (AMD EPYC), summing to 9.6 min.", "r²SCAN relaxation in a fixed cell (80 atoms, 6 k-points, cell with vacuum, 5 steps): 5 s on one H100 GPU.", "r²SCAN relaxation in a fixed cell (40 atoms, 9 k-points, cell with vacuum, 5 steps): 75 s on 4 vCPUs (AMD EPYC).", "Together these used 23 vCPU-hours and 5 s of an H100.", "These runs were for 7 cuts of its faces together."]}}